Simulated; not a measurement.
{"formula": "ZrCo6Si6", "space_group": "P6/mmm", "property": "relaxed structure and formation energy", "method": {"name": "r²SCAN", "program": "dft", "known_error": "On alloys and other crystals with few anions or none in our tests, it missed measured formation enthalpies by 0.05 eV per atom and volumes by 1.5% on average. Its competing phases and elements may have used any of our builds. Put on one zero, their energies agreed within 0.13 meV per atom in nine of ten, but about one magnetic run in fifty ended in another state."}, "notes": ["A learned potential took the relaxation's first steps, and DFT finished it. No distortion of lower symmetry was looked for, except any that an order of spins or orbitals brings, so the crystal may be unstable against one.", "The hull is built from a list of measured and predicted phases of these elements, in the same method. Most of those were relaxed by a learned potential and then loosely by DFT, which in a few left the potential's cell as it was.", "In our tests the cohesive energies of 22 transition metals missed by 0.4 eV per atom on average, and a compound carries its elements' errors in proportion.", "The states at the Fermi level are averaged over about 0.1 eV.", "A label such as Si1 counts that element's sites, in the structure's order.", "The formation energy is relative to ω-Zr (lower in r²SCAN than its usual form), ferromagnetic fcc Co (lower in r²SCAN than its usual form) and diamond Si.", "Our list of phases has no other structure of this formula, so none was compared.", "r²SCAN puts the magnetic metals Cr, Fe and Co too low in energy beside many of their compounds, so one that has been made can seem unstable, most of all where that element is among its competing phases. In our tests, the formation energies of CoSb, Co₂P, Zr₂Co, HfCo₂, FeGe, FeSi and Cr₃Si lay about 0.1 to 0.2 eV per atom above measured ones, but those of Pt's alloys with Cr or Fe (CrPt₃, FePt, FePt₃ and Fe₃Pt) lay about as far below."], "caution": "Some of these results are doubtful; see the notes after them.", "values": {"formation_energy_eV_per_atom": -0.461, "energy_above_hull_meV_per_atom": 120, "cohesive_energy_eV_per_atom": 5.23, "band_gap_eV": 0.0, "states_at_fermi_level_per_eV_per_atom": 0.38, "unenhanced_sommerfeld_coefficient_mJ_per_K2_per_mol_of_atoms": 0.91, "density_g_per_cm3": 6.65, "volume_Å3_per_atom": 11.78, "magnetic_order": "antiferromagnetic", "kind_of_order_is_decided_in_this_method": true, "net_moment_μB_per_formula_unit": 0.0, "dimensions_of_bonding": 3, "is_polar": false, "nearest_neighbours_Å": {"Co–Si": 2.33, "Si–Si": 2.33, "Zr–Si": 2.57}, "neighbours": {"Zr": "8 Si (2 at 2.57 and 6 at 2.81 Å) and 12 Co at 3.07 Å", "Co": "6 Si (2 at 2.33, 2 at 2.34 and 2 at 2.53 Å), 4 Co at 2.43 Å and 2 Zr at 3.07 Å [distorted icosahedron]", "Si1": "6 Co at 2.34 Å, 3 Zr at 2.81 Å and 3 Si at 2.81 Å", "Si2": "6 Co at 2.33 Å", "Si3": "1 Si at 2.33 Å, 6 Co at 2.53 Å and 1 Zr at 2.57 Å"}, "lowest_mixture_of_other_formulas": [{"formula": "CoSi", "space_group": "P2_13", "share_of_atoms": 0.615, "formation_energy_eV_per_atom": -0.479, "structure_is_from": "the Materials Project"}, {"formula": "ZrCo2Si2", "space_group": "I4/mmm", "share_of_atoms": 0.385, "formation_energy_eV_per_atom": -0.744, "structure_is_from": "the Materials Project"}], "energy_above_that_mixture_meV_per_atom": 120}, "structure": {"cell": {"a": 4.865, "c": 7.471}, "sites": [["Zr", "1a", 0, 0, 0], ["Co", "6i", 0.5, 0, 0.2512], ["Si", "2c", "1/3", "2/3", 0], ["Si", "2d", "1/3", "2/3", 0.5], ["Si", "2e", 0, 0, 0.3442]], "relaxed_in": "r²SCAN", "before_relaxation": {"source": "a guess, made by putting other elements into a structure that a learned potential had relaxed, and scaling its cell", "space_group": "P6/mmm", "cell": {"a": 4.815, "c": 7.631}, "sites": [["Zr", "1a", 0, 0, 0], ["Co", "6i", 0.5, 0, 0.2497], ["Si", "2c", "1/3", "2/3", 0], ["Si", "2d", "1/3", "2/3", 0.5], ["Si", "2e", 0, 0, 0.3467]]}}, "notes_on_the_results": {"notes": ["The relaxed crystal is itself among the listed phases, one built by analogy.", "DFT often gives a metal weak moments that the real one lacks, so this one's may not be real."]}, "run_times": {"relaxation_and_ground_state": ["The learned potential PET-OMat, first guess at the structure, which DFT may not use (13 atoms): 7 s on 4 vCPUs (AMD EPYC).", "r²SCAN single point, 8 runs (13 atoms): from 6 s (245 k-points, light settings) to 2.4 min (245 k-points, spin-polarised, light settings) on 4 vCPUs (Intel Xeon), summing to 5.9 min.", "r²SCAN single point, 5 runs (spin-polarised): from 6 s (13 atoms, 700 k-points) to 42 s (26 atoms, 147 k-points, light settings) on 16 vCPUs, summing to 1.8 min.", "r²SCAN relaxation (13 atoms, 320 k-points, spin-polarised, 5 steps): 7 s on 16 vCPUs (AMD EPYC).", "r²SCAN single point with band energies (26 atoms, 400 k-points, bands at 90 k-points, spin-polarised): 58 s on 16 vCPUs (Intel Xeon).", "Together these used 71 vCPU-minutes."]}}